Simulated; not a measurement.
{"formula": "CoMoTeO6", "space_group": "P2_12_12", "property": "infrared spectrum", "method": {"name": "r²SCAN+U+rVV10 (U = 2.3 eV on Co and 2.7 eV on Mo), from the harmonic vibrations at Γ and the Born charges, with those charges from Berry phases, and with the electronic permittivity in HSE06", "program": "dft", "known_error": "In our tests of r²SCAN on 200 measured infrared and Raman lines of 41 crystals, half of the frequencies were within 1.6% and nine in ten within 7%, soft ones worst, but no intensity was compared with a measurement; none of those tests was on a magnet."}, "notes": ["In our tests HSE06's electronic permittivity was 5% below the measured one in MnO, and 7 to 25% below PBEsol+U's in four oxides.", "By symmetry, the optical modes are 12A, seen in Raman spectra alone; and 11B1 + 14B2 + 14B3, seen in both Raman and infrared spectra.", "Only a few kinds of bond are examined in naming a mode's motion, so it may also stretch others.", "The lines are at their harmonic, transverse frequencies. Stability away from Γ wasn't calculated. Intensities are areas, averaged over directions and for a mole of the formula as it's written. A relative one has the largest as 100, and is null where symmetry forbids the line. Brackets give the direction of the field that is absorbed. Only the main shares of the kinetic energy are given.", "The values leave out spin–orbit coupling.", "The remaining notes are on the crystal's structure and ground state.", "In our tests on oxides, the gap in r²SCAN with a U missed measured ones by 0.5 eV on average, and was about as often too wide as too narrow.", "r²SCAN+U+rVV10 can choose the wrong magnetic order, or give one to a crystal that really has none."], "values": {"infrared_active_lines": 39, "strongest_line_cm-1": 661, "its_intensity_km_per_mol": 1469, "total_intensity_km_per_mol": 8639, "highest_polar_longitudinal_frequency_cm-1": 981, "lines": [{"frequency_cm-1": 56, "symmetry": "B3 (∥ a)", "relative_intensity": 0, "raman_active": true, "kinetic_energy": "Mo 39%, Te 31%, O 23%"}, {"frequency_cm-1": 72, "symmetry": "B2 (∥ b)", "relative_intensity": 0, "raman_active": true, "kinetic_energy": "Te 49%, O 28%, Mo 21%"}, {"frequency_cm-1": 98, "symmetry": "B2 (∥ b)", "relative_intensity": 1, "raman_active": true, "kinetic_energy": "Mo 42%, O 40%"}, {"frequency_cm-1": 106, "symmetry": "B3 (∥ a)", "relative_intensity": 0, "raman_active": true, "kinetic_energy": "O 40%, Mo 29%, Te 24%"}, {"frequency_cm-1": 106, "symmetry": "A", "relative_intensity": null, "raman_active": true, "kinetic_energy": "O 52%, Mo 28%, Co 20%"}, {"frequency_cm-1": 117, "symmetry": "A", "relative_intensity": null, "raman_active": true, "kinetic_energy": "O 55%, Mo 42%"}, {"frequency_cm-1": 123, "symmetry": "B3 (∥ a)", "relative_intensity": 2, "raman_active": true, "kinetic_energy": "O 68%, Te 27%"}, {"frequency_cm-1": 129, "symmetry": "B2 (∥ b)", "relative_intensity": 6, "raman_active": true, "kinetic_energy": "O 62%, Co 23%"}, {"frequency_cm-1": 137, "symmetry": "B1 (∥ c)", "relative_intensity": 3, "raman_active": true, "kinetic_energy": "Mo 43%, Te 22%, O 21%"}, {"frequency_cm-1": 152, "symmetry": "A", "relative_intensity": null, "raman_active": true, "kinetic_energy": "Te 78%"}, {"frequency_cm-1": 155, "symmetry": "B3 (∥ a)", "relative_intensity": 1, "raman_active": true, "kinetic_energy": "Co 58%, O 25%"}, {"frequency_cm-1": 155, "symmetry": "B2 (∥ b)", "relative_intensity": 3, "raman_active": true, "kinetic_energy": "O 34%, Co 32%, Te 29%"}, {"frequency_cm-1": 173, "symmetry": "B3 (∥ a)", "relative_intensity": 0, "raman_active": true, "kinetic_energy": "O 65%, Co 21%"}, {"frequency_cm-1": 174, "symmetry": "A", "relative_intensity": null, "raman_active": true, "kinetic_energy": "Co 63%, O 27%"}, {"frequency_cm-1": 180, "symmetry": "B1 (∥ c)", "relative_intensity": 0, "raman_active": true, "kinetic_energy": "O 95%"}, {"frequency_cm-1": 184, "symmetry": "B2 (∥ b)", "relative_intensity": 3, "raman_active": true, "kinetic_energy": "Co 49%, Te 21%, O 16%"}, {"frequency_cm-1": 195, "symmetry": "B3 (∥ a)", "relative_intensity": 6, "raman_active": true, "kinetic_energy": "O 57%, Co 38%"}, {"frequency_cm-1": 198, "symmetry": "B2 (∥ b)", "relative_intensity": 0, "raman_active": true, "kinetic_energy": "O 80%"}, {"frequency_cm-1": 238, "symmetry": "B1 (∥ c)", "relative_intensity": 3, "raman_active": true, "kinetic_energy": "Co 61%, Te 29%"}, {"frequency_cm-1": 245, "symmetry": "B3 (∥ a)", "relative_intensity": 7, "raman_active": true, "kinetic_energy": "O 52%, Te 34%"}, {"frequency_cm-1": 259, "symmetry": "B2 (∥ b)", "relative_intensity": 74, "raman_active": true, "kinetic_energy": "O 66%"}, {"frequency_cm-1": 262, "symmetry": "B3 (∥ a)", "relative_intensity": 40, "raman_active": true, "kinetic_energy": "O 36%, Co 31%, Te 16%"}, {"frequency_cm-1": 266, "symmetry": "B2 (∥ b)", "relative_intensity": 0, "raman_active": true, "kinetic_energy": "Co 44%, O 34%, Te 20%"}, {"frequency_cm-1": 281, "symmetry": "A", "relative_intensity": null, "raman_active": true, "kinetic_energy": "O 94%"}, {"frequency_cm-1": 298, "symmetry": "B1 (∥ c)", "relative_intensity": 7, "raman_active": true, "kinetic_energy": "O 93%"}, {"frequency_cm-1": 305, "symmetry": "A", "relative_intensity": null, "raman_active": true, "kinetic_energy": "O 96%"}, {"frequency_cm-1": 312, "symmetry": "B3 (∥ a)", "relative_intensity": 0, "raman_active": true, "kinetic_energy": "O 85%"}, {"frequency_cm-1": 324, "symmetry": "B1 (∥ c)", "relative_intensity": 10, "raman_active": true, "kinetic_energy": "O 94%"}, {"frequency_cm-1": 338, "symmetry": "B2 (∥ b)", "relative_intensity": 0, "raman_active": true, "kinetic_energy": "O 96%"}, {"frequency_cm-1": 351, "symmetry": "B2 (∥ b)", "relative_intensity": 22, "raman_active": true, "kinetic_energy": "O 88%"}, {"frequency_cm-1": 356, "symmetry": "B3 (∥ a)", "relative_intensity": 18, "raman_active": true, "kinetic_energy": "O 86%"}, {"frequency_cm-1": 377, "symmetry": "A", "relative_intensity": null, "raman_active": true, "kinetic_energy": "O 94%"}, {"frequency_cm-1": 385, "symmetry": "A", "relative_intensity": null, "raman_active": true, "kinetic_energy": "O 97%"}, {"frequency_cm-1": 393, "symmetry": "B1 (∥ c)", "relative_intensity": 0, "raman_active": true, "kinetic_energy": "O 97%"}, {"frequency_cm-1": 410, "symmetry": "B1 (∥ c)", "relative_intensity": 0, "raman_active": true, "kinetic_energy": "O 92%"}, {"frequency_cm-1": 414, "symmetry": "B2 (∥ b)", "relative_intensity": 32, "raman_active": true, "kinetic_energy": "O 78%, Mo 15%"}, {"frequency_cm-1": 435, "symmetry": "B3 (∥ a)", "relative_intensity": 27, "raman_active": true, "kinetic_energy": "O 84%"}, {"frequency_cm-1": 479, "symmetry": "A", "relative_intensity": null, "raman_active": true, "kinetic_energy": "O 99%"}, {"frequency_cm-1": 514, "symmetry": "B1 (∥ c)", "relative_intensity": 0, "raman_active": true, "kinetic_energy": "O 99%"}, {"frequency_cm-1": 617, "symmetry": "B2 (∥ b)", "relative_intensity": 3, "raman_active": true, "kinetic_energy": "O 85%"}, {"frequency_cm-1": 634, "symmetry": "B3 (∥ a)", "relative_intensity": 4, "raman_active": true, "kinetic_energy": "O 91%"}, {"frequency_cm-1": 647, "symmetry": "B1 (∥ c)", "relative_intensity": 55, "raman_active": true, "kinetic_energy": "O 91%"}, {"frequency_cm-1": 661, "symmetry": "B3 (∥ a)", "relative_intensity": 100, "raman_active": true, "kinetic_energy": "O 81%, Mo 16%", "motion": "stretches Mo–O"}, {"frequency_cm-1": 678, "symmetry": "B2 (∥ b)", "relative_intensity": 66, "raman_active": true, "kinetic_energy": "O 87%", "motion": "stretches Mo–O"}, {"frequency_cm-1": 699, "symmetry": "A", "relative_intensity": null, "raman_active": true, "kinetic_energy": "O 93%"}, {"frequency_cm-1": 778, "symmetry": "B1 (∥ c)", "relative_intensity": 10, "raman_active": true, "kinetic_energy": "O 92%", "motion": "stretches Mo–O"}, {"frequency_cm-1": 786, "symmetry": "A", "relative_intensity": null, "raman_active": true, "kinetic_energy": "O 91%", "motion": "stretches Mo–O"}, {"frequency_cm-1": 900, "symmetry": "B2 (∥ b)", "relative_intensity": 42, "raman_active": true, "kinetic_energy": "O 81%, Mo 19%", "motion": "stretches Mo–O"}, {"frequency_cm-1": 909, "symmetry": "B3 (∥ a)", "relative_intensity": 25, "raman_active": true, "kinetic_energy": "O 81%, Mo 19%", "motion": "stretches Mo–O"}, {"frequency_cm-1": 964, "symmetry": "B1 (∥ c)", "relative_intensity": 14, "raman_active": true, "kinetic_energy": "O 93%", "motion": "stretches Mo–O"}, {"frequency_cm-1": 973, "symmetry": "A", "relative_intensity": null, "raman_active": true, "kinetic_energy": "O 90%", "motion": "stretches Mo–O"}]}, "structure": {"cell": {"a": 5.058, "b": 5.218, "c": 8.758}, "sites": [["Co", "2a", 0, 0, 0.0232], ["Mo", "2b", 0, 0.5, 0.6912], ["Te", "2b", 0, 0.5, 0.25], ["O", "4c", 0.1574, 0.7108, 0.5722], ["O", "4c", 0.2194, 0.3181, 0.1098], ["O", "4c", 0.2451, 0.8143, 0.2033]], "relaxed_in": "r²SCAN+U+rVV10 (U = 2.3 eV on Co and 2.7 eV on Mo)", "starting_structure": "a measured one from the Crystallography Open Database"}, "ground_state": {"method": "r²SCAN+U+rVV10", "program": "dft", "energy_above_hull_meV_per_atom": 12, "magnetic_order": "antiferromagnetic"}, "notes_on_the_results": {"notes": ["The Born charges, as means over directions and each element's atoms, are 2.41 for Co, 5.13 for Mo, 4.85 for Te and −2.06 for O. A line's dipole needn't follow from the mean Born charges, since their principal values run from 3.95 to 6.23 for Mo, from 3.05 to 6.86 for Te and from −5.48 to −0.57 for O."]}, "run_times": {"this_property": ["r²SCAN+U+rVV10 finite-difference Γ-point phonons with their ground state (18 atoms, 64 k-points, spin-polarised): 83 min on 16 vCPUs (AMD EPYC).", "r²SCAN+U+rVV10 single point with Berry-phase polarisation, 21 runs (18 atoms, 144 k-points, spin-polarised): 84 s to 3.9 min each on 16 vCPUs, summing to 45 min.", "r²SCAN+U+rVV10 single point with Berry-phase polarisation, 7 runs (18 atoms, 144 k-points, spin-polarised): 20 to 23 s each on one H100 GPU, summing to 2.5 min.", "HSE06 single point (18 atoms, 18 k-points, spin-polarised): 1.7 min on 16 vCPUs (AMD EPYC).", "HSE06 DFPT permittivity and Born charges with their ground state (18 atoms, 18 k-points, spin-polarised): 13 min on 16 vCPUs (AMD EPYC 9R45).", "Together these used 38 vCPU-hours and 2.5 min of an H100."]}}